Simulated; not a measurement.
{"material": "amorphous SiO₂/largely crystalline HfO₂ with an oxide layer of Th, at 10.9×10¹⁴ cations/cm²", "family": "thinner and thicker dipole layers between amorphous silica and largely crystalline hafnia", "design": {"dopant": "Th", "codopant": null, "share": 50, "cations": 12}, "added_cations_1e14_per_cm2": {"Th": 10.88}, "method": "Learned potentials made this structure. NEP89 quenched the two films, and PET-MAD relaxed them, and then, with every mass set to 25 u, melted the middle of the stack at 5000 K, held it at 3200 K for 4.5 ps, cooled it to 1400 K in 9 ps and then to 100 K, and relaxed it. r²SCAN at 500 eV (PAW, Γ point, dipole correction) then relaxed it for up to 12 steps, towards 0.12 eV/Å. Atoms tagged 0 stayed where the potentials put them, and those tagged 2 moved as one body. The undoped stacks' and crystalline oxides' values were calculated beforehand in the DFT code, with the same PAW files. A threshold shift is the vacuum step of a blank, which is the same stack with a layer of HfO₂, less this stack's. The blank's layer has as many cations as this one. What HSE06 adds to the blank is taken from a blank with eight. No cell was tested for whether bonds still join the silica to the hafnia.", "check_against_measurements": "At this dose the method failed its check. With La, Al and Y, mean shifts from the blank were 0.37 V off, where predicting no shift gives 0.29, though the three came out in the measured order. From the stack with no layer, which wasn't the check's zero, they were 0.20 V off. The measured values were interpolated or scaled from other doses, and the other elements and quantities are unchecked at this one. No measured shift was compared for Th.", "limits": "There is no silicon channel, gate metal or fixed charge, and the layer was put at the interface by hand. The potentials have no explicit long-range electrostatics. PET-MAD's energies favour large dipoles more than r²SCAN's do, so it probably exaggerates differences between layers. The slab's free faces can set its gap. The melt's height is fixed by an assumed volume for each oxide, which the added thickness mostly repeats.", "note": "This is one small glass. Its step scatters from glass to glass by 0.6 to 1.2 V, depending on the layer, so only the mean of many is a prediction. A state's shares are as the DFT code divides it among the atoms, and another division would give other shares.", "zero_of_the_shifts": "The blank only adds HfO₂ to HfO₂, which should shift nothing, yet its vacuum step lies 0.41 ± 0.05 V from that of the stack with no layer, for an unknown cause. So the zero of these shifts is unsure by about that much, and those from the blank were mostly more negative than the measured ones.", "threshold_shift_of_all_cells_V": {"mean": -0.515, "standard_error": 0.069, "cells": 127, "mean_from_the_stack_with_no_layer": -0.105}, "r2SCAN": {"vacuum_step_hafnia_less_silica_eV": -2.096, "slab_gap_eV": 3.496, "highest_filled_state_shares": {"Si": 0.02, "O": 0.86, "Hf": 0.0, "Th": 0.12}, "lowest_empty_state_shares": {"Si": 0.0, "O": 0.39, "Hf": 0.61, "Th": 0.0}, "threshold_shift_V": 1.05, "largest_force_left_eV_per_angstrom": 0.084, "dopants": {"Th": {"effective_coordination_number": 5.86, "oxygen_bond_angstrom": 2.346, "share_of_its_oxygens_on_Si": 0.34, "share_of_its_oxygens_on_Hf": 0.46}}, "Si_O_Si_bridges": 41, "oxygens_on_one_Si": 14, "O_O_bonds": 0}, "structure_from_the_learned_potentials": {"cell_angstrom": [10.5, 10.5, 32.0], "elements": "Si O O Si Si Si Si O O Si Si O Si O O O O O O Si O O Si O O O O Si O Si O Si O O O O O O Si O O O Si O Si O Si Si O Si O Si Si O O Si O O O O O O O Si O Si O O O O O O O O O Hf Hf Hf O O O Hf O Hf O Hf O Hf Hf Hf O O O Hf O O Hf Hf O O Hf Hf O O O Hf O O Hf O O Hf O O O O O Hf Hf O O Hf O O Hf O O Hf Hf O O O O O O O O O O O Hf O O O O O O O O O Th O Th Th O O Th Th O O O O O O O O O O Th Th Th Th O Th O O Th O O Th", "tags": "000110000011010101110110011001011111011101001111100011011110010010101010121212222212222122112112112121211122111211212122112212222111211211211122111111111111111111111111111111111111", "positions_angstrom": [[0.76, 0.581, 6.176], [4.452, 4.374, 8.342], [8.65, 3.185, 7.065], [3.977, 2.33, 11.346], [9.814, 5.068, 10.695], [4.683, 7.5, 6.876], [5.706, 1.906, 6.269], [0.191, 9.733, 6.883], [2.17, 0.05, 5.524], [8.631, 1.666, 6.476], [7.025, 6.354, 10.908], [4.382, 7.872, 10.744], [9.533, 9.768, 8.025], [7.162, 6.664, 13.877], [4.379, 6.017, 6.263], [0.55, 6.04, 10.539], [1.183, 1.844, 7.101], [3.03, 1.907, 12.56], [8.575, 6.017, 11.251], [9.187, 2.721, 12.284], [5.341, 3.475, 6.004], [5.589, 9.998, 9.715], [6.212, 3.83, 12.484], [3.704, 10.429, 7.779], [3.813, 7.754, 8.231], [4.497, 7.48, 17.237], [8.492, 9.965, 11.953], [9.352, 4.511, 7.669], [2.787, 3.875, 6.365], [1.959, 7.31, 13.999], [4.206, 8.718, 5.885], [0.221, 5.923, 15.981], [9.962, 10.023, 9.586], [7.739, 3.328, 12.752], [10.1, 3.984, 11.842], [2.199, 2.452, 15.617], [7.197, 1.58, 5.726], [6.772, 7.923, 11.401], [3.24, 4.357, 9.438], [5.415, 4.209, 13.838], [8.646, 0.603, 7.719], [3.572, 3.821, 10.894], [1.56, 3.396, 7.313], [2.054, 3.38, 8.858], [3.261, 7.448, 9.674], [1.623, 8.882, 14.407], [1.076, 7.402, 11.229], [5.161, 10.088, 14.003], [1.886, 8.204, 10.064], [7.62, 7.162, 8.024], [9.89, 1.242, 5.483], [4.726, 0.668, 8.809], [5.515, 8.983, 11.012], [5.519, 2.51, 11.832], [8.622, 8.436, 8.021], [9.681, 0.156, 11.085], [6.909, 6.545, 9.33], [3.933, 1.416, 9.999], [6.148, 5.137, 11.473], [9.582, 4.357, 9.265], [0.354, 4.46, 7.034], [10.349, 8.118, 11.905], [4.675, 0.869, 5.549], [4.265, 4.461, 6.718], [0.584, 0.227, 11.926], [3.661, 10.243, 6.154], [2.914, 5.893, 9.692], [8.454, 5.859, 7.44], [2.137, 7.081, 12.411], [5.608, 1.663, 7.886], [6.202, 0.8, 14.334], [6.298, 7.531, 7.137], [2.014, 6.512, 19.819], [6.527, 1.543, 26.515], [0.208, 0.776, 16.04], [5.089, 1.542, 24.989], [5.944, 1.758, 21.087], [10.344, 5.037, 24.985], [6.201, 10.29, 24.702], [8.972, 5.036, 26.453], [3.675, 6.797, 24.51], [10.339, 1.541, 24.986], [4.52, 3.242, 20.961], [5.086, 8.543, 24.995], [3.673, 10.295, 24.507], [7.674, 10.29, 26.087], [8.933, 3.281, 24.502], [3.316, 6.839, 22.454], [7.677, 6.789, 26.087], [7.677, 3.286, 26.085], [9.89, 7.047, 20.62], [7.699, 1.207, 21.962], [3.715, 8.547, 26.467], [8.321, 7.131, 18.197], [7.688, 8.812, 22.033], [8.927, 6.791, 24.502], [3.546, 10.335, 22.293], [9.016, 10.241, 22.459], [1.275, 8.542, 26.514], [9.612, 5.002, 22.552], [2.424, 6.791, 26.092], [8.774, 3.09, 22.351], [6.21, 3.29, 24.694], [2.34, 1.538, 22.602], [5.174, 10.282, 20.784], [3.15, 3.435, 22.426], [0.96, 3.289, 24.694], [6.532, 5.037, 26.515], [0.986, 1.52, 20.944], [1.462, 6.528, 16.858], [2.129, 5.243, 22.41], [2.426, 3.289, 26.088], [7.5, 10.471, 17.136], [2.354, 8.542, 22.136], [0.953, 6.791, 24.701], [4.561, 6.873, 20.824], [0.951, 10.292, 24.701], [8.865, 6.959, 22.312], [2.422, 10.292, 26.091], [8.967, 8.541, 26.457], [1.826, 3.304, 20.841], [6.014, 8.357, 21.026], [3.717, 1.542, 26.463], [3.682, 3.288, 24.506], [5.699, 5.054, 21.06], [6.202, 6.792, 24.703], [1.28, 5.039, 26.514], [10.338, 8.542, 24.987], [5.093, 5.039, 24.99], [9.694, 2.856, 20.61], [4.699, 5.074, 22.858], [10.095, 8.526, 22.902], [8.923, 10.292, 24.5], [10.055, 10.406, 20.745], [4.859, 8.559, 22.836], [6.527, 8.54, 26.517], [4.916, 1.426, 22.86], [7.099, 6.474, 21.443], [1.274, 1.545, 26.516], [9.075, 9.518, 14.939], [0.715, 2.702, 17.019], [7.007, 3.62, 21.63], [3.721, 5.04, 26.459], [8.967, 1.536, 26.46], [1.552, 4.124, 18.257], [6.894, 2.003, 19.278], [3.731, 0.204, 14.454], [6.782, 2.84, 15.929], [9.618, 8.879, 18.406], [1.958, 9.063, 18.056], [4.533, 2.437, 15.314], [0.525, 6.553, 14.466], [8.834, 0.788, 18.836], [7.023, 3.975, 17.761], [2.365, 0.073, 20.583], [10.155, 1.539, 22.84], [1.514, 0.812, 13.796], [1.128, 8.656, 20.028], [6.775, 8.33, 19.108], [9.519, 6.953, 16.5], [9.148, 1.724, 11.011], [9.803, 2.022, 13.622], [8.756, 5.32, 18.865], [4.654, 4.483, 16.557], [5.446, 4.936, 19.108], [5.233, 9.724, 12.418], [7.009, 6.209, 16.992], [0.568, 1.489, 18.793], [3.328, 5.775, 18.025], [5.441, 6.341, 15.133], [8.638, 8.152, 13.227], [0.448, 8.99, 16.474], [3.276, 6.709, 14.674], [5.362, 9.572, 17.339], [5.562, 8.876, 15.036], [10.424, 4.363, 16.047], [8.307, 1.193, 15.284], [4.659, 1.028, 17.071], [9.043, 2.422, 17.298], [0.393, 4.928, 20.16]]}, "structure_after_r2SCAN": {"cell_angstrom": [10.5, 10.5, 32.0], "elements": "Si O O Si Si Si Si O O Si Si O Si O O O O O O Si O O Si O O O O Si O Si O Si O O O O O O Si O O O Si O Si O Si Si O Si O Si Si O O Si O O O O O O O Si O Si O O O O O O O O O Hf Hf Hf O O O Hf O Hf O Hf O Hf Hf Hf O O O Hf O O Hf Hf O O Hf Hf O O O Hf O O Hf O O Hf O O O O O Hf Hf O O Hf O O Hf O O Hf Hf O O O O O O O O O O O Hf O O O O O O O O O Th O Th Th O O Th Th O O O O O O O O O O Th Th Th Th O Th O O Th O O Th", "tags": "000110000011010101110110011001011111011101001111100011011110010010101010121212222212222122112112112121211122111211212122112212222111211211211122111111111111111111111111111111111111", "positions_angstrom": [[0.76, 0.581, 6.176], [4.452, 4.374, 8.342], [8.65, 3.185, 7.065], [4.118, 2.357, 11.332], [9.862, 5.138, 10.641], [4.683, 7.5, 6.876], [5.706, 1.906, 6.269], [0.191, 9.733, 6.883], [2.17, 0.05, 5.524], [8.631, 1.666, 6.476], [7.081, 6.402, 10.908], [4.44, 7.852, 10.74], [9.533, 9.768, 8.025], [7.328, 6.62, 13.79], [4.379, 6.017, 6.263], [0.519, 6.169, 10.33], [1.183, 1.844, 7.101], [3.31, 1.93, 12.652], [8.632, 6.071, 11.231], [9.356, 2.802, 12.239], [5.341, 3.475, 6.004], [5.609, 9.994, 9.673], [6.351, 3.846, 12.421], [3.704, 10.429, 7.779], [3.813, 7.754, 8.231], [4.684, 7.43, 17.111], [8.603, 10.119, 12.028], [9.352, 4.511, 7.669], [2.787, 3.875, 6.365], [2.087, 7.316, 13.845], [4.206, 8.718, 5.885], [0.46, 5.871, 15.916], [9.968, 10.038, 9.58], [7.887, 3.372, 12.692], [10.238, 4.098, 11.81], [2.338, 2.421, 15.559], [7.197, 1.58, 5.726], [6.841, 7.987, 11.375], [3.244, 4.354, 9.445], [5.538, 4.173, 13.778], [8.646, 0.603, 7.719], [3.593, 3.814, 10.899], [1.56, 3.396, 7.313], [2.054, 3.38, 8.858], [3.3, 7.441, 9.679], [1.737, 8.881, 14.265], [1.072, 7.48, 11.094], [5.281, 10.08, 13.958], [1.954, 8.278, 9.994], [7.62, 7.162, 8.024], [9.89, 1.242, 5.483], [4.726, 0.668, 8.809], [5.548, 8.993, 10.972], [5.694, 2.56, 11.672], [8.622, 8.436, 8.021], [9.788, 0.22, 11.073], [6.916, 6.567, 9.334], [3.959, 1.405, 10.02], [6.215, 5.179, 11.464], [9.582, 4.357, 9.265], [0.354, 4.46, 7.034], [10.367, 8.224, 11.767], [4.675, 0.869, 5.549], [4.265, 4.461, 6.718], [0.736, 0.282, 11.839], [3.661, 10.243, 6.154], [2.929, 5.892, 9.712], [8.454, 5.859, 7.44], [2.115, 7.057, 12.26], [5.608, 1.663, 7.886], [6.324, 0.8, 14.234], [6.298, 7.531, 7.137], [2.126, 6.459, 19.804], [6.591, 1.485, 26.426], [0.368, 0.722, 15.996], [5.152, 1.484, 24.9], [6.068, 1.704, 20.966], [10.408, 4.979, 24.896], [6.265, 10.232, 24.614], [9.035, 4.978, 26.364], [3.739, 6.739, 24.421], [10.403, 1.483, 24.898], [4.644, 3.188, 20.839], [5.15, 8.485, 24.906], [3.737, 10.237, 24.418], [7.738, 10.232, 25.998], [8.997, 3.223, 24.413], [3.417, 6.753, 22.337], [7.741, 6.731, 25.999], [7.741, 3.228, 25.996], [9.995, 6.997, 20.52], [7.792, 1.149, 21.896], [3.779, 8.489, 26.378], [8.5, 7.094, 18.126], [7.789, 8.752, 21.966], [8.991, 6.733, 24.414], [3.66, 10.268, 22.199], [9.109, 10.189, 22.37], [1.339, 8.484, 26.426], [9.712, 4.952, 22.486], [2.488, 6.733, 26.003], [8.876, 3.035, 22.268], [6.274, 3.232, 24.605], [2.436, 1.457, 22.54], [5.29, 10.22, 20.708], [3.289, 3.334, 22.33], [1.024, 3.231, 24.605], [6.596, 4.98, 26.426], [1.103, 1.463, 20.872], [1.752, 6.426, 16.728], [2.254, 5.151, 22.365], [2.49, 3.231, 26.0], [7.63, 10.46, 17.037], [2.469, 8.472, 22.061], [1.017, 6.733, 24.612], [4.684, 6.798, 20.707], [1.015, 10.234, 24.612], [8.983, 6.909, 22.208], [2.486, 10.234, 26.002], [9.031, 8.483, 26.369], [1.965, 3.227, 20.773], [6.138, 8.288, 20.934], [3.781, 1.484, 26.375], [3.746, 3.23, 24.417], [5.829, 4.991, 20.975], [6.266, 6.734, 24.615], [1.344, 4.981, 26.426], [10.402, 8.484, 24.898], [5.157, 4.981, 24.902], [9.831, 2.834, 20.558], [4.814, 5.017, 22.775], [10.195, 8.478, 22.822], [8.987, 10.234, 24.412], [10.166, 10.353, 20.672], [4.964, 8.486, 22.752], [6.591, 8.482, 26.429], [4.994, 1.409, 22.766], [7.216, 6.419, 21.359], [1.338, 1.487, 26.427], [9.234, 9.468, 14.923], [0.883, 2.658, 16.957], [7.115, 3.562, 21.562], [3.784, 4.982, 26.371], [9.031, 1.478, 26.371], [1.72, 4.086, 18.214], [7.06, 1.944, 19.214], [3.866, 0.138, 14.508], [6.944, 2.813, 15.843], [9.803, 8.862, 18.316], [2.125, 8.96, 18.0], [4.657, 2.449, 15.281], [0.697, 6.542, 14.411], [8.984, 0.706, 18.718], [7.265, 3.937, 17.67], [2.481, 0.01, 20.517], [10.246, 1.479, 22.773], [1.671, 0.819, 13.716], [1.249, 8.609, 19.951], [6.944, 8.326, 19.052], [9.786, 6.884, 16.521], [9.324, 1.81, 10.964], [9.981, 2.083, 13.568], [8.93, 5.27, 18.78], [4.758, 4.513, 16.464], [5.673, 4.867, 19.023], [5.244, 9.75, 12.365], [7.222, 6.196, 16.915], [0.706, 1.446, 18.75], [3.529, 5.732, 18.003], [5.588, 6.334, 15.03], [8.713, 8.188, 13.164], [0.639, 8.941, 16.365], [3.475, 6.787, 14.422], [5.49, 9.56, 17.255], [5.782, 8.854, 14.933], [10.62, 4.32, 15.979], [8.438, 1.148, 15.153], [4.823, 1.048, 17.038], [9.203, 2.382, 17.229], [0.536, 4.852, 20.068]]}, "run_times": ["melt and quench of 2 cells with the learned potential PET-MAD, 64 runs (180 atoms): 2,198 to 5,347 s each on 4 vCPUs (AMD EPYC, Intel Xeon).", "r²SCAN relaxation, 127 runs (180 atoms): 214 to 1,680 s each on 16 vCPUs (AMD EPYC, Intel Xeon).", "HSE06 single point, 4 runs (180 atoms): 546 to 1,137 s each on 16 vCPUs (AMD EPYC, Intel Xeon)."]}